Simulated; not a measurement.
{"property": "binding energies and charge levels of a defect pair", "host": "cubic BN", "formula": "BN", "space_group": "F-43m", "defect": "O on a site of N next to Si on a site of B", "symbol": "O_N–Si_B", "method": "The defects' values and the gaps are calculated by DFT, and not measured. The main ones are the hybrid HSE06's, with PBE0's and r²SCAN's beside them where those were obtained. The program is the DFT code, a plane-wave PAW code, at 420 eV, with one mean-value k-point in each supercell. In every functional the cell is held at r²SCAN's lattice, and the host's sites and the distances between them are r²SCAN's. At each charge r²SCAN relaxed many starts in the small cell (sites, bonds made or broken, spins and random moves), and the best of those in the main cell. HSE06 then relaxed the best few at the charges that might be stable, with further starts where a carrier might settle on one atom. PBE0, whose gap is wider, relaxed HSE06's lowest states again. Charged cells have Kumagai and Oba's correction (Phys. Rev. B 89, 195205), by our own code, with the static permittivity. Band edges are the perfect crystal's in the same functional, a hybrid's from a coarse mesh plus r²SCAN's change to a fine one, and they aren't shifted to the measured gap. As a check of the size, r²SCAN's lowest structures were relaxed again in the large cell. There is no spin–orbit coupling, dispersion term or vibrational energy. Each run's spin is collinear and fixed. Open shells with no net spin were tried only on dangling bonds in a covalent crystal, or where some moments had turned over by themselves. Holes on separate anions were mostly tried only with parallel spins, so their net spin is undecided.", "known_error": "Against 60 measured levels of pairs, most of them in Si and none a deep one in an oxide, this method's HSE06 missed by 0.09 eV on average and by at most 0.42, so close levels or spins may be in the wrong order, and 14 of the 60 came out metastable or at or beyond a band's edge. Against 18 measured binding energies HSE06 missed by 0.21 eV on average and by at most 0.74, nearly always binding too strongly. Other functionals' values weren't checked against measurements. Levels in wide-gap oxides and nitrides are probably less sure, since they move with the share of exact exchange. The large cell moved about 95% of r²SCAN's levels and bindings by 0.09 eV or less, though it tends to move a layered host's further. Searching 61 defects again, with three times the random moves, found a lower state in HSE06 for 5 of them, by 0.2 to 0.5 eV, and at 7 of 183 stable charges.", "definitions": "The two parts are nearest neighbours of their kinds of site, and an interstitial lies beside its partner or on an atom beside it. A binding energy is the separate parts' energy less the pair's, so it's positive where they attract. At a fixed charge the parts share it in the cheapest way that their counted states allow, which may leave a hole (h⁺) or an electron (e⁻) to the crystal. At a given Fermi level each has its own stable charge, and electrons come and go at that level. A neutral defect is the lowest of its neutral state and its charged ones with their carriers given to the crystal, at the band's edge or self-trapped. Each charge has the lowest sites, shape and spin that were found for it, so a level may join states on unlike sites. Levels are thermodynamic. Stable charges, structures and unlabelled values are HSE06's. A level at or just beyond an edge is of a localised state, and may lie inside the real gap, above all where HSE06's is too narrow. Another functional's values are for the same charges, from its own valence band, and may lie outside its own gap. They're left out where no such state was obtained in it, or its lowest isn't counted. A state isn't counted if a carrier has over 30% of its weight spread on the far half of the atoms, so shallow, hydrogen-like levels are missing, and such a donor or acceptor shows as charged across the gap. Nor is one in which the host breaks down at an extreme charge, by joining its anions with more holes than the parts bring or by further atoms leaving their sites, though most that have a milder charge's shape do count, as do most pairs with v_O at +2. Such states weren't searched in full. A state's energy is its cell's less the perfect cell's, with its electrons exchanged at the valence band's top and no reservoir for its atoms. Its nearest atoms are in Å from its middle. An atom's moment is the spin in its share of the cell, which can be a neighbour's dangling bond's. A small v is a vacancy.", "notes_with_values_in_HSE06_unless_they_name_another_method": [], "band_gap_eV": {"HSE06": 5.79, "PBE0": 6.56, "r2SCAN": 5.0}, "binding_energies": {"at_fixed_charge": [{"reaction": "O_N(+1) + Si_B(+1) → O_N–Si_B(+2)", "binding_eV": {"HSE06": -0.93, "PBE0": -0.93, "r2SCAN": -0.91, "r2SCAN_in_the_large_cell": -0.91}}, {"reaction": "O_N(-1) + Si_B(+1) → O_N–Si_B(0)", "binding_eV": {"HSE06": 2.02, "PBE0": 2.03, "r2SCAN": 1.94, "r2SCAN_in_the_large_cell": 1.98}}], "by_fermi_level_in_HSE06": [{"fermi_level": "the valence band's top", "reaction": "O_N(+1) + Si_B(+1) → O_N–Si_B(+2)", "binding_eV": {"HSE06": -0.93}}, {"fermi_level": "mid-gap", "reaction": "O_N(+1) + Si_B(+1) → O_N–Si_B(+2)", "binding_eV": {"HSE06": -0.93}}, {"fermi_level": "the conduction band's bottom", "reaction": "O_N(-1) + Si_B(-1) → O_N–Si_B(0) + 2 e⁻", "binding_eV": {"HSE06": 1.9}}], "between_neutral_defects_in_HSE06": {"binding_eV": {"HSE06": 2.38}, "with_their_carriers_in_the_crystal": []}, "further_apart_in_r2SCAN": {"charge": 2, "about": "Some pairings beyond nearest neighbours, on the nearest pair's kinds of site, each relaxed once at its spin, with no search. A negative energy means that it's bound more strongly.", "pairings": [{"sites_apart_Å": 2.99, "energy_above_the_nearest_pair_eV": {"r2SCAN": -0.27}}]}}, "stable_charges_in_HSE06": [2, 0], "charge_transition_levels": [{"transition": "(+2/0)", "above_valence_band_eV": {"HSE06": 3.94, "PBE0": 4.32, "r2SCAN": 3.4, "r2SCAN_in_the_large_cell": 3.38}, "below_conduction_band_in_HSE06_eV": 1.86}], "levels_of_metastable_charges_between": [{"transition": "(+2/+1)", "above_valence_band_eV": {"HSE06": 4.28, "r2SCAN": 3.68}, "below_conduction_band_in_HSE06_eV": 1.52}, {"transition": "(+1/0)", "above_valence_band_eV": {"HSE06": 3.6, "r2SCAN": 3.12}, "below_conduction_band_in_HSE06_eV": 2.2}], "parts_alone": {"O_N": {"stable_charges_in_HSE06": [1, -1], "charge_transition_levels": [{"transition": "(+1/-1)", "above_valence_band_eV": {"HSE06": 5.41, "PBE0": 5.8, "r2SCAN": 4.83, "r2SCAN_in_the_large_cell": 4.83}, "below_conduction_band_in_HSE06_eV": 0.38}], "levels_of_metastable_charges_between": [{"transition": "(+1/0)", "above_valence_band_eV": {"HSE06": 5.42, "PBE0": 5.82, "r2SCAN": 4.78, "r2SCAN_in_the_large_cell": 4.78}, "below_conduction_band_in_HSE06_eV": 0.37}, {"transition": "(0/-1)", "above_valence_band_eV": {"HSE06": 5.4, "PBE0": 5.77, "r2SCAN": 4.87, "r2SCAN_in_the_large_cell": 4.88}, "below_conduction_band_in_HSE06_eV": 0.39}]}, "Si_B": {"stable_charges_in_HSE06": [1, -1], "charge_transition_levels": [{"transition": "(+1/-1)", "above_valence_band_eV": {"HSE06": 5.73, "PBE0": 6.11, "r2SCAN": 5.1, "r2SCAN_in_the_large_cell": 5.09}, "below_conduction_band_in_HSE06_eV": 0.06}], "levels_of_metastable_charges_between": [{"transition": "(+1/0)", "above_valence_band_eV": {"HSE06": 5.76, "PBE0": 6.21, "r2SCAN": 5.07}, "below_conduction_band_in_HSE06_eV": 0.03}, {"transition": "(0/-1)", "above_valence_band_eV": {"HSE06": 5.7, "PBE0": 6.01, "r2SCAN": 5.12}, "below_conduction_band_in_HSE06_eV": 0.09}]}}, "states": [{"method": "HSE06", "charge": 2, "stable_for_fermi_levels_eV": [0.0, 3.94], "net_spin_μB": 0, "structure": "One O lies on a 4-fold site of N, with 1 Si at 1.68 Å and 3 B at 1.69 Å. One Si lies on a 4-fold site of B, with 3 N at 1.67 Å and 1 O at 1.68 Å. Those two atoms are 1.68 Å apart.", "energy_eV": {"HSE06": -663.123}, "of_which_Kumagai_Oba_correction_eV": 1.179, "nearest_atoms": ["O -0.48 0.48 -0.48", "Si 0.48 -0.48 0.48", "N 1.43 -1.43 -0.52", "N -0.52 -1.43 1.43", "N 1.43 0.52 1.43", "B -1.43 1.43 0.54", "B 0.54 1.43 -1.43", "B -1.43 -0.54 -1.43"]}, {"method": "HSE06", "charge": 1, "stable_for_fermi_levels_eV": null, "net_spin_μB": 1, "structure": "One O lies 0.39 Å from a 4-fold site of N, with 2 B at 1.50 Å and 1 Si at 1.66 Å. One Si lies on a 4-fold site of B, with 1 O at 1.66 Å and 3 N at 1.69 to 1.75 Å. Those two atoms are 1.66 Å apart. Its largest moments, in μB, are 0.37 on B, 0.16 on Si and 0.13 on O.", "energy_eV": {"HSE06": -658.847}, "of_which_Kumagai_Oba_correction_eV": 0.339}, {"method": "HSE06", "charge": 0, "stable_for_fermi_levels_eV": [3.94, 5.79], "net_spin_μB": 0, "structure": "One O lies 0.60 Å from a 4-fold site of N, with 2 B at 1.43 Å and 1 Si at 1.68 Å. One Si lies 0.40 Å from a 4-fold site of B, with 1 O at 1.68 Å, 3 N at 1.73 to 1.91 Å and 1 B at 2.06 Å. Those two atoms are 1.68 Å apart.", "energy_eV": {"HSE06": -655.249}, "of_which_Kumagai_Oba_correction_eV": 0, "nearest_atoms": ["O -0.26 -0.75 0.26", "Si 0.26 0.75 -0.26", "B -1.29 -1.27 -0.60", "B 0.60 -1.27 1.29", "N 1.52 1.71 0.45", "N -0.45 1.71 -1.52", "N 1.43 -0.21 -1.43", "B -1.19 1.01 1.19"]}, {"method": "HSE06", "charge": -2, "stable_for_fermi_levels_eV": null, "net_spin_μB": 0, "structure": "One Si lies 0.44 Å from a 4-fold site of B, with 1 O at 1.60 Å, 3 N at 1.76 to 1.93 Å and 1 B at 2.03 Å. One O lies 0.60 Å from a 4-fold site of N, with 1 B at 1.34 Å and 1 Si at 1.60 Å. Those two atoms are 1.60 Å apart. Of the host's other atoms, these have drawn together: B–B from 2.55 to 1.62 Å. Of the host's other atoms, these have drawn apart: B–N from 1.56 to 2.24 Å.", "energy_eV": {"HSE06": -642.533}, "of_which_Kumagai_Oba_correction_eV": 0.818}], "search": {"charges_tried": [-2, -1, 0, 1, 2, 3, 4], "r2SCAN_relaxations_in_the_small_cell": 354, "r2SCAN_relaxations_in_the_main_cell": 26, "HSE06_relaxations": 7}, "host_crystal": {"lattice": "relaxed in r²SCAN", "primitive_cell_Å": ["1.8048 -1.8048 0.0000", "-1.8048 0.0000 -1.8048", "1.8048 1.8048 0.0000"], "atoms_Å": ["B 0.0000 0.0000 0.0000", "N 0.9024 -0.9024 -0.9024"], "static_permittivity_in_r2SCAN_xx_yy_zz": [6.9, 6.9, 6.9], "supercells": {"small": {"atoms": 96, "nearest_image_Å": 8.8}, "main": {"atoms": 216, "nearest_image_Å": 10.8, "matrix": [[-3, 0, 3], [-3, 0, -3], [-3, -6, -3]], "k_point": [0.23, -0.23, -0.25]}, "large": {"atoms": 512, "nearest_image_Å": 14.4}}}, "run_times": ["search of many r²SCAN relaxations, four at a time, in the small cell, 11 runs (96 atoms): 292 to 799 s each on 16 vCPUs (AMD EPYC).", "r²SCAN relaxation, in the main cell, 28 runs: 24 to 201 s each on 8 vCPUs (AMD EPYC, Intel Xeon).", "HSE06 band edges, in the primitive cell (2 atoms): 5 s on 32 vCPUs (AMD EPYC).", "r²SCAN band edges, in the primitive cell, 2 runs (2 atoms): 6 to 28 s each on 32 vCPUs (AMD EPYC).", "HSE06 relaxation, in the main cell, 8 runs: 4 to 10 s each on one H100.", "r²SCAN relaxation, in the large cell, 3 runs: 4 to 6 s each on one H100.", "PBE0 relaxation, in the main cell, 3 runs: 4 to 5 s each on one H100.", "PBE0 band edges, in the primitive cell (2 atoms): 5 s on 32 vCPUs (AMD EPYC)."]}